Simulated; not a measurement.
{"fragment": "MoO2Br2", "formula": "MoO2Br2", "covered_by": "B*, 18 in the cell, or 16.2 a nm²", "face": "Mo(321)", "about": "Part of a network of reactions for the thermal atomic layer deposition of Mo on itself. The slab was cut from the crystal at rev-vdW-DF2's lattice (a = 3.149 Å), and is 8.2 Å thick, with its lowest 45% of atoms held. It has narrow (110) terraces, between close-packed steps. In rev-vdW-DF2's tests of this slab with Cl, CO and an adatom, a finer k-mesh than the energies' moved an energy of adsorption by up to 0.02 eV (0.9%), a wider cell (where the site was the same) by 0.010 eV (0.5%), and more held layers by 0.007 eV (0.4%), where the percentages are of those energies' mean size.", "method": "Plane-wave PAW DFT in our DFT code. rev-vdW-DF2 made the structures and vibrations, from starts that learned potentials proposed, and r²SCAN+rVV10, optB88-vdW and RPBE are single points on those structures. optB88-vdW is close kin to rev-vdW-DF2, so their agreement shows little. RPBE has no dispersion, so it binds large fragments too weakly, to the slab and to each other. A star marks what is adsorbed. Energies are electronic, with no zero-point energy unless they say so. PET-MAD ran with D3 dispersion. The slab is Mo66, with its lowest 30 atoms held, in a cell of 1.11 nm² by 27.5 Å, with a dipole correction. Its k-mesh is 2×2 shifted for structures and 3×3 for energies, which are extrapolated from a Gaussian smearing of 0.2 eV. Each energy had a search for lower electronic states. rev-vdW-DF2's also tested for a magnet, and the other methods have spin only where it found one. In a bond or a structure the slab's atoms are marked (s) and the layer's (l), and z is from the slab's highest atom under the layer alone. Atoms count as bonded within 1.22 times the sum of their covalent radii plus 0.1 Å, and hollows of different stacking aren't told apart. Wavenumbers are with the slab held still, so by the reduced mass the stretch of a bond to one of its atoms is too low, by up to about half where that atom is much the lighter. The layer is held still too, so the stretch of a heavy atom's bond to one of its light atoms can be several times too low. The layer serves as the surface. Its atoms stay near their places in the lowest arrangement found in which all touch the slab, and none of the slab's moves by over about 1.8 Å. Each energy is taken against that layer alone. Whatever the equation names is added to the whole layer. Whether such a layer would form, or last at a process's temperature, isn't tested here.", "the_layer_alone_in_rev-vdW-DF2": {"copies_by_their_bonds": {"B to 3 Mo": 10, "B to 4 Mo": 6, "B to 5 Mo": 2}, "contacts_of_bonding_length_between_copies": {"B–B": 26}, "it_rebuilds_the_face": "It moves atoms of the slab by up to about 1.2 Å."}, "known_errors": ["Against 9 binding energies of H, O and small molecules on Ru, Rh and Ir, derived from measurements, the mean absolute error was 0.33 eV (29% of the mean size) in rev-vdW-DF2, 0.49 (43%) in r²SCAN+rVV10, 0.33 (29%) in optB88-vdW and 0.29 (25%) in RPBE. In rev-vdW-DF2, all of them were too strong. RPBE's error is mostly that of NH₃ and two alkanes, which it binds too weakly or not at all. In rev-vdW-DF2, 7 differences between them of over 0.2 eV (0.61 on average) were 25% off, and 100% had the right sign. So rev-vdW-DF2 missed our pass mark (0.2 eV and 25%, with differences under 50% off and 85% right in sign). Trends between faces are barely tested. No measured case had a halogen, a precursor or a large ligand, or was on Mo or a compound.", "In all 26 whole reactions that were checked against tabulated enthalpies (of metal halides, carbonyls and RuO₄), all four methods put the way from the gaseous precursor to the film too far uphill, by a mean 1.6 to 1.9 eV a molecule (47% to 57% of the mean size). Their spread doesn't show this error, and how it's shared among the steps is unknown.", "That check is of clean faces. Among spectators only two values were checked, water's binding among O on Ru and CO's barrier to burning among O on Rh (with 0.44 of a layer, against the measured 0.5), and the mean absolute error was 0.18 eV (20% of the mean size) in rev-vdW-DF2, 0.33 (37%) in r²SCAN+rVV10, 0.18 (21%) in optB88-vdW and 0.27 (30%) in RPBE. These are too few for a pass.", "A lower arrangement may exist. A fragment that is no step's reactant has seldom had such a start.", "Of 161 random states and tops on covered faces, a search twice as long from another seed found one lower by over 0.1 eV for 29 (18%), by 1.12 eV at most, and only a higher one for 25. It found one for 1 of the 2 that had none.", "In 14 random cases with no spin in the narrower cells, VASP's r²SCAN+rVV10 gave the saddles' heights over their two ends within 0.008 eV of this program's on average (1.0% of their mean size), and 0.04 eV at worst."], "search": "The learned potential PET-MAD relaxed 112 starts, and then 96 changes to the lowest. The starts brought the free molecule down onto the layer, and as that could bond its centre to the surface, 72 more were docked. Another learned potential relaxed the lowest again, with more starts. DFT relaxed 4 of the proposed structures.", "reaction": "MoO2Br2(g) → MoO2Br2*", "its_energy_eV": {"covered": {"rev-vdW-DF2": -3.48, "r²SCAN+rVV10": -3.66, "optB88-vdW": -3.51, "RPBE": -1.92, "range": "1.74 eV, 55% of their mean size (0.18 eV without RPBE)", "signs": "agree"}, "clean": {"rev-vdW-DF2": -6.47, "r²SCAN+rVV10": -7.16, "optB88-vdW": -6.38, "RPBE": -4.41}}, "rise_from_the_clean_face_eV": {"rev-vdW-DF2": 2.99, "r²SCAN+rVV10": 3.5, "optB88-vdW": 2.87, "RPBE": 2.49, "range": "1.01 eV, 34% of their mean size (0.63 eV without RPBE)", "signs": "agree"}, "in_rev-vdW-DF2": {"bonded": "Mo to 2 B and 2 Mo; Br to 1 Mo; O to 1 B; O to 1 Mo", "bonded_on_the_clean_face": "Mo to 6 Mo; Br to 3 Mo; Br to 1 Mo; O to 2 Mo (×2)", "bonds_to_the_slab_Å": {"Mo1–B(l)": [2.26, 2.51], "Mo1–Mo(s)": [2.84, 2.99], "Br2–Mo(s)": [2.52], "O4–B(l)": [1.38], "O5–Mo(s)": [2.07]}, "own_bonds_Å": {"Mo1–Br2": 2.63, "Mo1–Br3": 2.48, "Mo1–O4": 1.93, "Mo1–O5": 1.79}, "bader_charge_e": -1.24, "bader_charges_e": {"Mo1": 1.74, "Br2": -0.39, "Br3": -0.42, "O4": -1.28, "O5": -0.89}, "work_function_eV": {"the_layer_alone": 5.0, "with_it": 5.68}, "structure_Å": "Mo1 0.00 0.00 1.99; Br2 2.17 1.24 2.80; Br3 -0.18 -0.60 4.39; O4 -1.18 -1.50 1.70; O5 -1.05 1.39 1.60; Mo(s) -0.51 1.78 -0.36; Mo(s) 2.13 0.83 0.31; B(l) 0.33 -0.27 -0.48; B(l) 1.29 -1.23 0.59; B(l) -1.53 -2.12 0.52"}, "doubts": ["Some of these results are doubtful; see the notes after them."], "notes_on_the_results": {"doubts": ["On PET-MAD 25 of 112 starts of MoO2Br2* broke up, so it may split as it lands. Its state is only the lowest that stayed whole.", "In rev-vdW-DF2 1 of 5 starts of MoO2Br2* on the clean face didn't stay as they were. The lowest of those became MoO2Br* + Br*, 0.12 eV below the given state, which may be short-lived.", "On PET-MAD 83 of 112 starts of MoO2Br2* on the clean face broke up, so it may split as it lands. Its state is only the lowest that stayed whole."]}, "run_times": ["a search for a fragment's layers with the learned potential PET-MAD (92 atoms): 2,033 s on 16 vCPUs (AMD EPYC).", "anneals by molecular dynamics, and relaxations with a learned potential, and not DFT (84 atoms): 122 s on one shared H100.", "relaxations with a learned potential, and not DFT, 2 runs (84 to 89 atoms): 2 to 27 s each on one shared H100.", "rev-vdW-DF2 relaxation of a slab in our DFT code, 9 runs (84 to 89 atoms): 65 to 312 s each on 16 vCPUs (AMD EPYC, Intel Xeon).", "rev-vdW-DF2 single point on a slab in our DFT code, with a search for lower electronic states, 4 runs (84 to 89 atoms): 67 to 704 s each on 16 vCPUs (AMD EPYC, Intel Xeon).", "a search for a fragment's poses with the learned potential PET-MAD (89 atoms): 1,724 s on 16 vCPUs (Intel Xeon).", "r²SCAN+rVV10 single point on a slab in our DFT code, with a search for lower electronic states, 2 runs (84 to 89 atoms): 250 to 284 s each on 16 vCPUs (AMD EPYC, Intel Xeon).", "optB88-vdW single point on a slab in our DFT code, with a search for lower electronic states, 2 runs (84 to 89 atoms): 66 to 102 s each on 16 vCPUs (AMD EPYC).", "RPBE single point on a slab in our DFT code, with a search for lower electronic states, 2 runs (84 to 89 atoms): 63 to 118 s each on 16 vCPUs (AMD EPYC, Intel Xeon).", "rev-vdW-DF2 force constants of an adsorbate by finite differences in our DFT code (89 atoms): 1,094 s on 16 vCPUs (Intel Xeon)."]}